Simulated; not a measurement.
{"material": "amorphous Si₇₈P₂₂ oxide", "nominal_atomic_percent": {"O": 67.85, "P": 7.07, "Si": 25.08}, "how_its_cells_were_made": "The learned potential PET-MAD-S 1.6 cooled 6 melts of about 100 atoms (starting temperature 4400 to 4500 K) at 96 to 99 K/ps, with its pressure corrected to DFT's, to 45% of their starting temperature, and then to 300 K in a few ps. VASP, in r²SCAN+rVV10 without spin, then relaxed each glass's atoms and volume at 0 K. Springs kept the hot anions from pairing. So fast a quench leaves more disorder than a real glass has, and the composition may really crystallise or unmix.", "cell": "Number 6 of 6. One cell's values scatter about the glass's.", "atoms_in_the_cell": {"O": 65, "P": 6, "Si": 25}, "structure": {"method": "A learned potential's quench, last relaxed in r²SCAN+rVV10 by our DFT code.", "cubic_cell_side_angstrom": 11.023, "positions_angstrom": {"O": [[5.65, 7.33, 10.22], [1.63, 8.07, 0.56], [8.16, 7.93, 3.56], [6.24, 3.8, 2.23], [2.85, 9.84, 1.73], [8.86, 6.32, 6.35], [10.33, 1.86, 7.78], [4.6, 5.62, 5.71], [9.87, 3.36, 2.35], [1.92, 5.7, 1.56], [4.39, 9.81, 3.76], [0.74, 3.37, 6.27], [5.57, 3.31, 4.7], [6.67, 2.8, 9.01], [7.64, 0.38, 9.38], [3.02, 3.65, 5.44], [7.8, 1.4, 7.02], [6.75, 9.92, 5.07], [1.27, 0.1, 10.2], [1.5, 5.88, 5.36], [9.64, 1.51, 5.23], [5.25, 0.11, 1.68], [3.65, 3.95, 2.4], [6.84, 1.46, 3.3], [10.59, 8.18, 7.11], [7.2, 9.34, 10.91], [0.37, 0.67, 3.63], [8.89, 3.71, 6.65], [1.23, 9.97, 7.92], [9.18, 10.48, 3.94], [1.37, 8.3, 3.09], [1.88, 1.56, 8.03], [5.0, 4.88, 9.39], [5.12, 8.53, 1.44], [10.74, 7.45, 4.65], [3.14, 7.06, 4.09], [4.4, 10.15, 6.35], [10.02, 7.64, 1.54], [1.78, 8.57, 5.71], [10.11, 3.84, 10.84], [9.68, 10.34, 10.58], [9.6, 5.26, 8.67], [0.8, 3.81, 8.86], [5.64, 9.27, 8.37], [8.67, 8.85, 5.6], [5.24, 5.98, 3.36], [10.57, 1.4, 0.74], [7.26, 9.91, 2.81], [1.3, 3.23, 1.13], [4.9, 5.58, 0.84], [5.46, 0.76, 7.88], [8.1, 3.61, 4.05], [7.09, 5.15, 7.85], [7.33, 7.1, 1.23], [0.52, 6.0, 10.29], [5.3, 7.82, 5.12], [3.51, 10.64, 8.72], [8.69, 5.54, 2.67], [5.02, 3.56, 7.2], [1.39, 3.93, 3.57], [7.76, 0.64, 0.93], [10.9, 10.49, 5.82], [0.46, 10.05, 1.45], [3.08, 6.43, 10.25], [10.27, 4.71, 4.49]], "P": [[1.53, 9.01, 1.77], [9.33, 4.37, 3.43], [4.81, 10.36, 7.88], [8.02, 9.37, 4.2], [4.5, 6.63, 4.56], [10.38, 0.28, 4.6]], "Si": [[4.99, 4.81, 2.19], [4.53, 3.96, 5.74], [2.07, 4.2, 2.17], [5.2, 9.48, 5.09], [1.95, 0.1, 8.73], [8.64, 5.12, 7.38], [0.73, 2.67, 7.72], [11.01, 10.99, 0.18], [6.8, 0.3, 2.18], [6.91, 1.33, 8.36], [8.7, 7.15, 2.15], [4.44, 9.81, 2.14], [0.64, 9.28, 6.62], [9.18, 2.13, 6.67], [6.36, 8.09, 0.44], [4.65, 6.09, 10.37], [1.5, 4.28, 5.15], [10.72, 2.96, 1.02], [9.69, 7.61, 5.87], [6.68, 3.02, 3.57], [1.75, 6.49, 0.15], [5.97, 4.12, 8.38], [1.39, 7.38, 4.62], [8.09, 10.65, 10.71], [10.76, 4.75, 9.66]]}}, "density": {"method": "The volume that VASP's r²SCAN+rVV10 gave after the learned potential's quench.", "known_error": "It was 4% from the measured density (root mean square) in 45 oxide glasses and dense films.", "g_per_cm3": 2.39}, "thermal_conductivity": {"method": "Calculated by the harmonic theory of Allen and Feldman, in r²SCAN+rVV10 without spin, by our plane-wave PAW DFT code. That relaxed the cell's atoms again at its volume, to 0.003 eV/Å, and found its force constants by perturbation theory, at 500 eV and Γ. They were interpolated to 4×4×4 wavevectors, with the long-ranged forces of the Born charges. A mode's diffusivity sums its couplings to the others by the heat flux, and we gave that sum's delta function a Gaussian's standard deviation of 1.6 meV, which is four spacings of the lower half of the modes. The modes have Bose–Einstein statistics, and the structure is frozen at every temperature. Anharmonicity, the long free paths of sound waves, any electrons' heat and a film's interfaces are left out.", "known_error": "It usually reads low, and it failed its check on films. For about 55 bulk oxide glasses at room temperature, it gave a median 0.8 of the measured value, and 0.65 to 1.1 for eight in ten. About a quarter of those were measured as diffusivities, which we multiplied by our own heat capacities. For 19 oxide and nitride films the median was 0.8 too, but that range was 0.5 to 1.6, and it predicted the changes between one laboratory's films no better than assuming none. In–Zn and In–Ga–Zn oxides read 0.45 to 0.75, and no oxide of Hf or Zr could be checked. Other temperatures are nearly unchecked, and the cold values can be much lower still, as Si₃N₄'s was at 100 K.", "at_300_k_w_per_m_k": 0.963, "along_x_y_and_z_at_300_k_w_per_m_k": [1.03, 0.974, 0.886], "by_temperature_w_per_m_k": {"100 K": 0.47, "150 K": 0.659, "200 K": 0.792, "250 K": 0.889, "300 K": 0.963, "400 K": 1.07, "500 K": 1.13, "600 K": 1.18}}, "dielectric_response": {"method": "Perturbation theory in r²SCAN+rVV10 by our DFT code, on a shifted 2×2×2 mesh, with the ions' part from the harmonic modes at Γ. One soft mode can dominate that part in a cell.", "known_error": "These weren't themselves checked against measurements. In 356 oxide cells both constants were a median 2% above those of a method in VASP, whose static constant erred by about 25% against measured oxides. That one was 1.6 to 1.8 times too high for five of nine films with much La or Zr, and only 0.4 to 0.6 of the four highest measured constants, those of Nb₂O₅, SrTa₂O₆, LaLuO₃ and a bismuth borate.", "electronic_dielectric_constant": 2.25, "static_dielectric_constant": 4.51, "mean_born_charges_e": {"O": -1.62, "P": 3.67, "Si": 3.33}}, "run_times": ["r²SCAN+rVV10 relaxation, perturbation theory with a field and Allen–Feldman sums in our DFT code (96 atoms): 376 s on 16 vCPUs (AMD EPYC)."]}